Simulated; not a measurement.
{"formula": "Ba2ZnTeO6", "space_group": "R-3m", "property": "spin–orbit splittings at the band edges", "method": {"name": "r²SCAN with spin–orbit coupling", "program": "dft", "known_error": "In our tests on 11 semiconductors with no atom heavier than tellurium, r²SCAN's split-off energies were typically 5% under the measured ones (in Carrier and Wei, arXiv:cond-mat/0403409), while its gaps are usually too narrow, and its spin splittings have had only one test against measurement (Sakano et al., arXiv:1205.3005)."}, "notes": ["The bands, and so the gap, were made self-consistent with spin–orbit coupling, with no atom moved.", "The crystal has an inversion, which with time reversal keeps every level twofold, so no band's spins are split.", "Coordinates of k are in the reciprocal axes of the conventional cell.", "The remaining notes are on the crystal's structure and ground state.", "The gap in r²SCAN is typically 20 to 30% too narrow, by our tests."], "structure": {"cell": {"a": 5.835, "c": 28.715}, "sites": [["Ba", "6c", 0, 0, 0.1276], ["Ba", "6c", 0, 0, 0.2812], ["Zn", "6c", 0, 0, 0.4032], ["Te", "3a", 0, 0, 0], ["Te", "3b", 0, 0, 0.5], ["O", "18h", 0.1531, 0.8469, 0.4598], ["O", "18h", 0.1553, 0.8447, 0.0391]], "relaxed_in": "r²SCAN", "starting_structure": "a calculated one from the Materials Cloud three-dimensional crystals database, as copied in the data set Massive Atomic Diversity"}, "values": {"r²SCAN_gap_without_the_coupling_eV": 2.77, "r²SCAN_gap_with_the_coupling_eV": 2.78, "valence_top_at": "zone-boundary point k = (0, 0.5, 1)", "conduction_bottom_at": "Γ", "valence_spin_splitting_meV": 0, "valence_spin_splitting_coefficient_α_eV_Å": 0, "conduction_spin_splitting_meV": 0, "conduction_spin_splitting_coefficient_α_eV_Å": 0}, "measured": ["Measured: band gap 3.52 eV (12-layer polytype, powder, UV-visible absorption)."], "ground_state": {"method": "r²SCAN", "program": "dft", "energy_above_hull_meV_per_atom": 0, "magnetic_order": "none"}, "notes_on_the_results": {"notes": ["Without the coupling, neither edge is a threefold level that lies clear of the other bands, so no split-off energy is given."]}, "run_times": {"this_property": ["r²SCAN+SOC single point with band energies (20 atoms, 32 k-points, with a search for the band edges over many further k-points): 12 s on 16 vCPUs (AMD EPYC)."]}}